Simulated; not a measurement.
{"formula": "MnPt6Zn", "space_group": "P4/mmm", "property": "Bader charges", "method": {"name": "r²SCAN, with Bader's analysis of the density", "program": "our DFT code", "known_error": "In our tests on over 100 crystals, our DFT code's and VASP's mean charges of an element differed by 0.01 e in the median, and by about 0.3 e at most, in perchlorates, where our DFT code's match a calculation with all the electrons."}, "notes": ["Sites are numbered by element in the order of the structure's list, and are given only where an element's atoms differ by 0.05 e or more.", "A Bader charge is not an oxidation state: in a salt it's usually smaller, and in an alloy it also counts how the atoms share the space.", "Our own script averages the atoms' charges, and gives any maximum of the density on a bond between two like atoms of a non-metal or metalloid to those atoms.", "Electrons between the atoms, as in an electride, count as an atom's unless the density has a maximum there.", "The values leave out spin–orbit coupling.", "The remaining notes are on the crystal's structure and ground state.", "r²SCAN can give a metal moments that are too large, or that the real one lacks, and can choose the wrong order."], "structure": {"cell": {"a": 3.905, "c": 7.785}, "sites": [["Mn", "1a", 0, 0, 0], ["Pt", "1c", 0.5, 0.5, 0], ["Pt", "1d", 0.5, 0.5, 0.5], ["Pt", "4i", 0, 0.5, 0.2507], ["Zn", "1b", 0, 0, 0.5]], "relaxed_in": "r²SCAN", "starting_structure": "a calculated one from the Alexandria database"}, "values": {"mean_charges_e": {"Mn": 1.13, "Pt": -0.32, "Zn": 0.8}, "charges_of_unlike_sites_e": {"Pt1": -0.36, "Pt2": -0.27, "Pt3": -0.32}, "mean_basin_volumes_Å3": {"Mn": 9.5, "Pt": 16.6, "Zn": 9.8}}, "ground_state": {"method": "r²SCAN", "program": "our DFT code", "energy_above_hull_meV_per_atom": 0, "magnetic_order": "ferromagnetic"}, "run_times": {"this_property": ["Our DFT code, r²SCAN single point with Bader charges (8 atoms, 810 k-points, spin-polarised): 85 s on 4 vCPUs (AMD EPYC)."]}}